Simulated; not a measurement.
{"formula": "Mn(SeO4)2", "space_group": "C2/m", "property": "refractive index and optical absorption", "method": {"name": "r²SCAN+rVV10 by independent particles, moved to HSE06's gap, without excitons, local fields, phonons or spin–orbit coupling", "program": "dft", "known_error": "We have no test on magnets, and in our tests on 54 other crystals with direct gaps over 1.2 eV, it missed the refractive index measured below the gap by 3% on average."}, "notes": ["In a magnet one shift for all transitions is crude, and those within an ion's own shell, which colour many such crystals, are missing. Local fields would lower the index and the absorption most for light polarised perpendicular to its chains.", "The onsets share the error of HSE06's gap. In our tests on 44 magnetic insulators of 3d metals, HSE06 missed the measured gap, mostly an edge of absorption, by 0.7 eV on average, and was usually too wide.", "The remaining notes are on the crystal's structure and ground state.", "Without a U, the gap in r²SCAN+rVV10 of a compound with moments on an open d shell can be several times too narrow.", "r²SCAN+rVV10 can choose the wrong magnetic order, or give one to a crystal that really has none."], "caution": "The crystal's structure or ground state is in some doubt; see the notes after the results.", "values": {"refractive_index_at_long_wavelengths": 2.02, "electronic_permittivity": 4.08, "refractive_index_at_589_nm": 2.11, "refractive_index_at_589_nm_by_polarisation": {"along b": 1.84, "nearly perpendicular to the ab plane": 2.22, "at 8° from a": 2.25}, "birefringence_at_long_wavelengths": 0.359, "birefringence_at_589_nm": 0.411, "abbe_number": 14, "onset_of_direct_absorption_at_1_per_μm_eV": 3.56, "onset_above_band_gap_eV": 0.04, "onset_of_direct_absorption_at_10_per_μm_eV": 3.66, "direct_absorption_at_589_nm_per_μm": 0, "efficiency_of_an_ideal_solar_cell_0.5_μm_thick_by_direct_absorption_percent": 1.0}, "structure": {"cell": {"a": 9.315, "b": 6.88, "c": 4.669, "beta": 99.77}, "sites": [["Mn", "2a", 0, 0, 0], ["Se", "4i", 0.2017, 0, 0.6599], ["O", "4i", 0.1675, 0, 0.2967], ["O", "4i", 0.373, 0, 0.7568], ["O", "8j", 0.1035, 0.1778, 0.7924]], "relaxed_in": "r²SCAN+rVV10", "starting_structure": "a calculated one from the Alexandria database"}, "ground_state": {"method": "r²SCAN+rVV10", "program": "dft", "energy_above_hull_meV_per_atom": 172, "magnetic_order": "antiferromagnetic"}, "notes_on_the_results": {"notes": ["Every transition is moved up by 1.16 eV, which makes the least direct gap 3.54 eV, as in HSE06. That is also its band gap, to within 0.02 eV.", "The transition across r²SCAN+rVV10's least direct gap is forbidden or nearly so: its Kane energy 2|p|²/m is under 0.01 eV. The first transition at that point whose mean Kane energy is 1 eV or more lies 2.21 eV higher.", "Some polarisation reaches 1 per μm at 3.54 eV, and at 3.91 eV all of them do, a spread of 0.37 eV. The first polarisation lies at 38° from c and the last at 38° from a, 80° apart.", "Up to 11 eV, the mean ε₂, smoothed by 0.1 eV, has peaks of 4.6 at 4.6 eV, 3.4 at 6.4 eV, 2.7 at 8.3 eV and 3.4 at 9.8 eV.", "The remaining notes are on the crystal's structure and ground state.", "The crystal's relaxation moved far from the starting structure."]}, "run_times": {"this_property": ["HSE06 single point with band energies (22 atoms, 3×3×3 k-mesh, bands at 9 k-points, spin-polarised): 49 s on 16 vCPUs (AMD EPYC).", "r²SCAN+rVV10 single point with independent-particle optics (22 atoms, 144 k-points, 72-point k-mesh for the optics, 170 bands, k·p interpolation between the k-points, spin-polarised): 57 s on 16 vCPUs (AMD EPYC).", "r²SCAN+rVV10 single point with independent-particle optics (22 atoms, 144 k-points, 1 k-point for the optics, 42 empty bands, spin-polarised): 47 s on 16 vCPUs (AMD EPYC).", "Together these used 41 vCPU-minutes."]}}